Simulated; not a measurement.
{"formula": "C13H9ClO4", "space_group": "P2_1", "property": "band gap", "method": {"name": "HSE06, without phonons or spin–orbit coupling, but for the values that name the coupling", "program": "dft", "known_error": ""}, "notes": ["Coordinates of k are in the reciprocal axes of the conventional cell."], "structure": {"cell": {"a": 5.099, "b": 9.033, "c": 11.977, "beta": 101.92}, "sites": [["C", "2a", -0.0024, 0, 0.1021], ["C", "2a", 0.0489, 0.6079, 0.8037], ["C", "2a", 0.0537, 0.0758, 0.3906], ["C", "2a", 0.1153, 0.5277, 0.7039], ["C", "2a", 0.1616, 0.3692, 0.9101], ["C", "2a", 0.2015, 0.5306, 0.2277], ["C", "2a", 0.2514, 0.1763, 0.3577], ["C", "2a", 0.2665, 0.7193, 0.8547], ["C", "2a", 0.3053, 0.4081, 0.7265], ["C", "2a", 0.3143, 0.3283, 0.8324], ["C", "2a", 0.3748, 0.6615, 0.2315], ["C", "2a", 0.4549, 0.361, 0.6521], ["C", "2a", 0.477, 0.1987, 0.8458], ["H", "2a", -0.0045, 0.5637, 0.2282], ["H", "2a", 0.1582, 0.2973, 0.9823], ["H", "2a", 0.2013, 0.4662, 0.1511], ["H", "2a", 0.2055, 0.7806, 0.9237], ["H", "2a", 0.2742, 0.4622, 0.3029], ["H", "2a", 0.2955, 0.7961, 0.7878], ["H", "2a", 0.456, 0.6625, 0.8866], ["H", "2a", 0.4561, 0.4102, 0.57], ["H", "2a", 0.4819, 0.1271, 0.9187], ["O", "2a", 0.1514, 0.0362, 0.0398], ["O", "2a", 0.1917, 0.1892, 0.2423], ["O", "2a", 0.3791, 0.7448, 0.3268], ["O", "2a", 0.4424, 0.237, 0.4161], ["Cl", "2a", 0.0783, 0.0235, 0.5286]], "relaxed_in": "r²SCAN+rVV10", "starting_structure": "a measured one from the Crystallography Open Database"}, "values": {"band_gap_eV": 2.83, "gap_type": "indirect, but nearly direct", "valence_top_at": "zone-boundary point k = (0.5, 0, −0.5)", "conduction_bottom_at": "zone-boundary point k = (0.5, 0, 0)", "least_direct_gap_eV": 2.85, "least_direct_gap_at": "zone-boundary point k = (0.5, 0, 0)", "band_gap_with_spin_orbit_eV": 2.83}, "ground_state": {"method": "r²SCAN+rVV10", "program": "dft", "energy_above_hull_meV_per_atom": 291, "band_gap_eV": 2.17, "magnetic_order": "none"}, "notes_on_the_results": {"notes": ["At their nearest, the two edges' k-points lie 0.27 Å⁻¹ apart.", "Spin–orbit coupling doesn't change the gap in r²SCAN on this structure, and so is taken not to change HSE06's.", "The remaining notes are on the crystal's structure and ground state.", "Its volume ends 8% smaller than in the measured structure from which it began. The calculation leaves out thermal and zero-point expansion."]}, "run_times": {"this_property": ["HSE06 single point with band energies (54 atoms, 20 k-points, bands at 6 k-points): 50 s on 32 vCPUs (Intel Xeon).", "r²SCAN single point, 2 runs (54 atoms): 12 s (20 k-points) and 14 s (72 k-points) on 16 vCPUs.", "r²SCAN single point with band energies, 2 runs (54 atoms, 20 k-points): 21 s (bands at 20 k-points) and 34 s (bands at 75 k-points) on 16 vCPUs (Intel Xeon).", "r²SCAN+SOC single point with band energies (54 atoms, 20 k-points, with a search for the band edges over many further k-points): 93 s on 16 vCPUs (AMD EPYC).", "Together these used 73 vCPU-minutes.", "Of these, the runs added for a study of the band edges with spin–orbit coupling (methods run: r²SCAN, r²SCAN+SOC) used 46 vCPU-minutes.", "A calculation may also rest on runs that weren't added for it."]}}